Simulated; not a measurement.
{"formula": "CuInP2S6", "space_group": "Cc", "property": "second-order optical susceptibility", "method": {"name": "r²SCAN perturbation theory to third order, for the electrons at low frequency with the ions held, on the structure from r²SCAN+rVV10", "program": "The DFT code, with our own scripts for the figures over directions", "known_error": "In our tests on 17 crystals with gaps over 1.5 eV in r²SCAN, a main entry was typically 15% from the one measured with infrared light and at worst 3 times it, in NaNO₂, and small entries were far rougher."}, "notes": ["The response has local fields but no excitons, and keeps r²SCAN's own gap, which is about 1.9 eV on its k-mesh, though a mesh can miss the band edges.", "d is half of χ⁽²⁾, in Voigt's notation with x along a, y along b and z normal to both. Symmetry, and Kleinman's at low frequency, gives the entries that aren't listed, and all change sign in the inverted crystal.", "A powder's d is Kurtz and Perry's root mean square over orientations, which ignores phase matching. The largest d is a size, without its sign.", "Miller's ratio is the powder's d over the cube of the mean linear susceptibility.", "Copper's filled 3d levels lie too high in r²SCAN, which often makes the gap far too narrow, so the electrons' response may be several times too large.", "The remaining notes are on the crystal's structure and ground state.", "r²SCAN+rVV10 puts Cu's and Ag's filled d levels too high, so such a compound's gap is typically 0.6 to 1.1 eV too narrow, and can close."], "values": {"powder_d_pm_per_V": 5.45, "largest_d_with_pump_and_harmonic_polarised_alike_pm_per_V": 8.4, "light_polarised_for_that_d": "at θ = 10° from z and φ = 0° from x", "d_pm_per_V": {"d33": -8.27, "d32": -3.37, "d31": -2.98, "d12": -1.5, "d11": 0.84, "d13": -0.49}, "refractive_indices_for_light_polarised": {"along z": 2.165, "along b": 2.699, "along a": 2.706}, "miller_ratio_pm_per_V": 0.034}, "structure": {"cell": {"a": 6.092, "b": 10.552, "c": 13.259, "beta": 98.86}, "sites": [["Cu", "4a", 0, 0.0852, 0], ["In", "4a", 0.0405, 0.2483, 0.6358], ["P", "4a", 0.0101, 0.418, 0.0356], ["P", "4a", 0.0626, 0.4172, 0.206], ["S", "4a", 0.1343, 0.4137, 0.4914], ["S", "4a", 0.1741, 0.0971, 0.4891], ["S", "4a", 0.1786, 0.2659, 0.9888], ["S", "4a", 0.396, 0.4245, 0.2485], ["S", "4a", 0.4016, 0.073, 0.2442], ["S", "4a", 0.4282, 0.2469, 0.7451]], "relaxed_in": "r²SCAN+rVV10", "starting_structure": "a calculated one from the Open Quantum Materials Database"}, "ground_state": {"method": "r²SCAN+rVV10", "program": "dft", "energy_above_hull_meV_per_atom": 1, "magnetic_order": "none"}, "run_times": {"this_property": ["r²SCAN DFPT Raman tensors and χ⁽²⁾ with their ground state (20 atoms, 32 k-points, 256-point k-mesh for the density and further k-points of its own for the field's response): 20 min on 16 vCPUs (Intel Xeon)."]}}